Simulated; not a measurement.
{"formula": "Tl2Y2PaS6", "space_group": "C2/m", "property": "magnetic ground state among collinear orders", "method": {"name": "r²SCAN+rVV10", "program": "dft", "known_error": "On compounds of Ce, Yb and the actinides in our tests, it told rightly whether a magnet has a net moment or is an antiferromagnet in 29 of 41, and gave moments to 30 of 43 that have no magnetic order. Its competing phases and elements may have used any of our builds. Put on one zero, their energies agreed within 0.13 meV per atom in nine of ten, but about one magnetic run in fifty ended in another state."}, "notes": ["The moments are spins alone, and a site's is that within a sphere whose radius is about 0.4 of its atom's shortest bond.", "The values with spin–orbit coupling rest on a further run, with no atom moved and the spins started along c. All the others leave it out.", "Few compounds of Pa have been made, so a missing competing phase is likelier than usual.", "A partly filled 5f shell has several states in r²SCAN, and a calculation can end in one that is up to 0.1 eV per atom above the lowest, with another gap and another ranking of the magnetic orders.", "The moments on protactinium are the spins alone, without the orbital moment, which opposes the spin and is usually as large or larger. The real moments on protactinium, and their order, may be quite different, or they may vanish.", "r²SCAN puts the filled 5f levels of protactinium too high and the empty ones too low, so the real gap may be much wider than r²SCAN's.", "With spin–orbit coupling a gap in r²SCAN+rVV10 is usually too narrow, so it needn't be nearer the real one than the gap without."], "caution": "Some of these results are doubtful; see the notes after them.", "structure": {"cell": {"a": 6.936, "b": 12.026, "c": 7.816, "beta": 107.35}, "sites": [["Tl", "4g", 0, 0.1677, 0], ["Y", "4h", 0, 0.3336, 0.5], ["Pa", "2c", 0, 0, 0.5], ["S", "4i", 0.2639, 0, 0.3014], ["S", "8j", 0.2309, 0.1666, 0.6975]], "relaxed_in": "r²SCAN+rVV10", "starting_structure": "a calculated one from the Alexandria database"}, "values": {"magnetic_order": "ferromagnetic", "kind_of_order_is_decided_in_this_method": false, "net_moment_μB_per_formula_unit": 1.0, "magnetisation_T": 0.037, "site_moments_μB": {"Pa": 0.9}, "with_spin_orbit": {"sizes_of_spin_moments_μB": {"Pa": 0.81}, "net_spin_moment_μB_per_formula_unit": 0.93}, "without_it_on_the_same_k_points": {"sizes_of_spin_moments_μB": {"Pa": 0.9}, "net_spin_moment_μB_per_formula_unit": 1.0}, "list_of_orders": [{"order": "parallel spins", "energy_meV_per_magnetic_atom": 0}, {"order": "spins opposed in none of the Pa–Pa pairs at 6.94 Å and all at 7.82 Å", "energy_meV_per_magnetic_atom": 0.1}, {"order": "spins opposed in 2/3 of the Pa–Pa pairs at 6.94 Å and none at 7.82 Å", "energy_meV_per_magnetic_atom": 3.3}, {"order": "spins opposed in 2/3 of the Pa–Pa pairs at 6.94 Å and half at 7.82 Å", "energy_meV_per_magnetic_atom": 3.3}]}, "ground_state": {"method": "r²SCAN+rVV10", "program": "dft", "energy_above_hull_meV_per_atom": 38}, "notes_on_the_results": {"notes": ["By their coarse meshes of k-points, the list's energies can be several meV off.", "The magnetic order is undecided, since the lowest states are too close to rank with confidence. One of them has opposed spins and no net moment, and the values are for another.", "This is the lowest state found from eight collinear starts. The list's distances and energies, per Pa, are from rougher runs with fewer k-points, on the structure relaxed from parallel spins. With the full k-points, and relaxed only where that promised a gain, the best other state lies 0.1 meV per Pa higher. In the rougher runs, an opposed order at +3.8 meV per Pa has a gap in r²SCAN+rVV10 that is 0.06 eV wider than parallel spins'. The list leaves out further states, from +3.4 up."]}}